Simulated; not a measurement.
{"molecule": "Co(NH2)(chd)", "what": "How amido(1,3-cyclohexadiene)cobalt ionises, takes up an electron and breaks into ions, in the gas", "formula": "C6H10CoN", "ligands": {"NH2": "amido", "chd": "1,3-cyclohexadiene"}, "about": "Each species is calculated as one molecule in vacuum, in its lowest form found. Molecules are chosen to fill series, and some have never been made.", "series": ["The ions of Co(chd)X, in the gas", "Ions by the loss of X from Co(chd)X, in the gas", "Ions by the loss of chd from Co(chd)X, in the gas"], "method": {"program": "PySCF 2.15.1, with density fitting. Our own code converges most of its orbitals, by direct minimisation, moves the atoms, and does some of its sums in a faster order.", "structures": "Relaxed in ωB97X-D3(BJ) and def2-TZVP (def2-SVP on C and H past 12 atoms), with core potentials beyond Kr, and with diffuse s and p functions for an anion. Differences of its forces gave the harmonic vibrations. Hirshfeld's charges and spins rest on spherical, spin-restricted Hartree–Fock atoms in their ground configurations, with fractional fillings.", "search": "A neutral's shapes, conformers and spins were searched with the learned potential OrbMol-v2, and then with DFT. Each ion was relaxed in its likely spins, first in def2-SVP, from the neutral's structure, from forms that the potential proposed and, with up to 8 atoms, from stretched and bent ones. It's the lowest form that any start reached, even if its bonds changed. Other isomers weren't searched for, and may lie lower.", "energies": "Differences of single points on those structures, with all electrons and scalar relativity (X2C), in x2c-TZVPPall with diffuse s, p and d functions (on H, x2c-TZVPall with a diffuse s). Each electronic state is the lowest found in ωB97X-D3(BJ), and the other methods start from it. Open shells are unrestricted, and so is a singlet where that was found to lower it. The main method is ωB97M-V, whose VV10 term is added after convergence, and B2GP-PLYP is a double hybrid. Each species has the spin that is lowest in ωB97M-V, unless all three other functionals put another lower. PBE0, and r²SCAN more so, tend to spread a hole or an extra electron too widely, which makes such ions too stable. An anion counts only if it holds its electron, in ωB97M-V and at its own structure, since the energy of one that doesn't depends on the basis.", "CCSD(T)": "On BHandHLYP's determinant of the same state, in x2c-QZVPPall with diffuse s to f functions (on H, x2c-TZVPPall with diffuse s and p). The empty orbitals are cut to the natural ones with fillings over about 10⁻⁴, and MP2 adds the rest. The valence is correlated, with the outer core of groups 1 to 12 and the filled d shell of groups 13 and 14. It isn't extrapolated to a complete basis.", "shared_terms": "Every method's value includes the same spin–orbit shift, from two-component X2C with Boettger's screening, in a split-valence basis, with 30% exact and 70% non-collinear Slater exchange, whose spin part is scaled where a transition metal's spin would otherwise change. In tests that scaling itself lowered a state by up to 0.14 eV (2% of an ionisation energy), and which states had it isn't recorded. The shift can also miss much of a degenerate level's lowering, which matters most in small radicals of heavy metals. Adiabatic values and thresholds are for 0 K, with the same unscaled zero-point energies. Vertical ones have none. An affinity is positive where the anion lies below the neutral.", "neutrals_whose_search_was_refined_in_PBE0-D3(BJ)_in_dft": ["Co(NH2)(chd)", "Co(chd)", "NH2", "chd"]}, "checks_against_measurements": ["On 24 measured vertical ionisation energies of transition metals' compounds (d⁰ and d¹⁰ halides and oxides, metallocenes and two carbonyls), ωB97M-V is off by a mean of 0.22 eV (2.3%), which passes the limit of 5% that was set beforehand, as do its trends. It had no case like this one, so this counts as unchecked.", "On 23 measured adiabatic ionisation energies of transition metals' compounds (small oxides, carbonyls, Cp compounds and three monofluorides), ωB97M-V is off by a mean of 0.22 eV (2.9%), which passes the limit of 5% that was set beforehand, as do its trends. It had no case like this one, so this counts as unchecked.", "On 36 measured adiabatic electron affinities of transition metals' compounds (mostly oxides and carbonyls, with only two halides), ωB97M-V is off by a mean of 0.20 eV (9.8%), which passes the limit of 12% that was set beforehand, as do its trends. It had no case like this one, so this counts as unchecked.", "On 14 measured vertical detachment energies (two thirds of them of metal halides' closed-shell anions), ωB97M-V is off by a mean of 0.13 eV (2.7%), but that is too few to judge. It gave no value for 1 more. Its mean signed error is -2.0%, and its largest is 0.22 eV. Its differences between related molecules are 17% off, and 5 of the 5 that are clearly not zero have the right sign. The other methods' mean errors are PBE0-D3(BJ) 11.1% on 14, r²SCAN-D4 15.0% on 14, B2GP-PLYP-D3(BJ) 5.4% on 14, CCSD(T) 1.2% on 14.", "On 16 measured thresholds of dissociative ionisation (of halomethanes, three hydrides and three carbonyls), ωB97M-V is off by a mean of 0.25 eV (2.1%), which passes the limit of 3% that was set beforehand, as do its trends. It had no case like this one, so this counts as unchecked.", "Vertical affinities and the other thresholds have no check of their own."], "check_of_the_search": "120 of these molecules, of up to 25 atoms, were drawn at random and calculated again from other starts, with twice the search. Of 63 main-group ones, 59 kept their ionisation energies and adiabatic affinity within 0.05 eV (about 0.5% of an ionisation energy), and in 1 a value changed by over 0.2 eV or only one search found the ion. Of 57 with a transition metal, 54 kept their ionisation energies and adiabatic affinity within 0.05 eV (about 0.5% of an ionisation energy), and in none a value changed by over 0.2 eV or only one search found the ion.", "check_in_a_second_code": "Psi4 1.11 repeated ωB97M-V's single points for 56 small molecules drawn at random, from its own first guess and with no search for the electronic state. Of 99 adiabatic ionisation energies and affinities, 88 agree within 0.02 eV (about 0.2% of an ionisation energy, or 1% of an affinity), and 9 differ by over 0.1 eV. In 8 of those Psi4's total energies are the higher, as they would be if it stopped in a higher state. The median difference is 0.3 meV. ", "doubts": ["Some of these results are doubtful; see the notes after them."], "ionisation": {"vertical_ionisation_energy": {"eV": {"ωB97M-V": 7.07, "PBE0-D3(BJ)": 6.95, "r²SCAN-D4": 6.78, "B2GP-PLYP-D3(BJ)": 6.9, "CCSD(T)": 7.08}, "agreement": "They agree on its sign, and span 0.30 eV (4% of ωB97M-V's).", "of_which_eV": {"spin–orbit": -0.01}}, "adiabatic_ionisation_energy": {"eV": {"ωB97M-V": 6.44, "PBE0-D3(BJ)": 6.46, "r²SCAN-D4": 6.68, "B2GP-PLYP-D3(BJ)": 6.32, "CCSD(T)": 6.64}, "agreement": "They agree on its sign, and span 0.36 eV (6% of ωB97M-V's).", "of_which_eV": {"zero-point": 0.02, "spin–orbit": 0.0}}, "the_ion's_relaxation_from_the_neutral's_structure_in_ωB97M-V_eV": -0.65, "the_orbital_that_is_emptied_in_ωB97M-V": {"percent_on": {"N 2p": 53, "Co 3d": 25, "C 2p": 17}, "rms_radius_Å": 1.8, "without_that_electron_it_is_a": "doublet"}}, "attachment": {"vertical_electron_affinity": {"eV": {"ωB97M-V": 0.22, "PBE0-D3(BJ)": 0.15, "r²SCAN-D4": 0.34, "B2GP-PLYP-D3(BJ)": 0.77, "CCSD(T)": 0.47}, "agreement": "They agree on its sign, and span 0.62 eV (282% of ωB97M-V's).", "of_which_eV": {"spin–orbit": 0.0}}, "adiabatic_electron_affinity": {"eV": {"ωB97M-V": 0.54, "PBE0-D3(BJ)": 0.46, "r²SCAN-D4": 0.35, "B2GP-PLYP-D3(BJ)": 0.65, "CCSD(T)": 0.56}, "agreement": "They agree on its sign, and span 0.30 eV (56% of ωB97M-V's).", "of_which_eV": {"zero-point": 0.14, "spin–orbit": 0.0}}, "anion's_vertical_detachment_energy": {"eV": {"ωB97M-V": 1.37, "PBE0-D3(BJ)": 1.33, "r²SCAN-D4": 1.21, "B2GP-PLYP-D3(BJ)": 1.49, "CCSD(T)": 1.41}, "agreement": "They agree on its sign, and span 0.28 eV (20% of ωB97M-V's).", "of_which_eV": {"spin–orbit": 0.0}}, "the_ion's_relaxation_from_the_neutral's_structure_in_ωB97M-V_eV": -0.18, "the_extra_electron's_orbital_in_the_relaxed_anion_in_ωB97M-V": {"percent_on": {"C 2p": 70, "Co 4s": 8, "Co 3d": 7, "H 1s": 5}, "rms_radius_Å": 2.1, "without_that_electron_it_is_a": "triplet"}}, "breaking": {"a_threshold_is": "The least energy that an electron has to bring, for two parts at rest in their lowest forms. An ion can appear later than that, since no barrier or rate of breaking is calculated, and attachment happens only at the molecule's resonances, which aren't calculated either. A negative threshold means that the step gives out energy. To break a bond into neutrals or an ion pair, an electron usually has to excite the molecule first, which can take several eV more than the energy given. Only the breaks that are listed were calculated, and another, such as one within a ligand or the loss of H2 or HX, may need less.", "breaks": [{"parts": [{"species": "Co(chd)", "name": "(1,3-cyclohexadiene)cobalt", "spins": {"Co(chd)": "quartet", "Co(chd)⁺": "triplet", "Co(chd)⁻": "quintet"}, "in_ωB97M-V_eV": {"adiabatic ionisation energy": 5.52, "adiabatic electron affinity": 0.49}}, {"species": "NH2", "name": "amino radical", "spins": {"NH2": "doublet", "NH2⁺": "triplet", "NH2⁻": "singlet"}, "in_ωB97M-V_eV": {"adiabatic ionisation energy": 11.11, "adiabatic electron affinity": 0.67}}], "thresholds": [{"bond dissociation energy at 0 K": "Co(NH2)(chd) → Co(chd) + NH2", "eV": {"ωB97M-V": 3.61, "PBE0-D3(BJ)": 3.42, "r²SCAN-D4": 3.48, "B2GP-PLYP-D3(BJ)": 3.52, "CCSD(T)": 3.61}, "agreement": "They agree on its sign, and span 0.19 eV (5% of ωB97M-V's).", "of_which_eV": {"zero-point": -0.17, "spin–orbit": 0.0}}, {"dissociative ionisation": "e⁻ + Co(NH2)(chd) → Co(chd)⁺ + NH2 + 2 e⁻", "eV": {"ωB97M-V": 9.14, "PBE0-D3(BJ)": 9.23, "r²SCAN-D4": 9.5, "B2GP-PLYP-D3(BJ)": 8.67, "CCSD(T)": 9.4}, "agreement": "They agree on its sign, and span 0.83 eV (9% of ωB97M-V's).", "of_which_eV": {"zero-point": -0.15, "spin–orbit": 0.0}, "dissociation_energy_of_Co(NH2)(chd)⁺_into_these_in_ωB97M-V_eV": 2.69}, {"dissociative ionisation": "e⁻ + Co(NH2)(chd) → Co(chd) + NH2⁺ + 2 e⁻", "eV": {"ωB97M-V": 14.72, "PBE0-D3(BJ)": 14.51, "r²SCAN-D4": 14.56, "B2GP-PLYP-D3(BJ)": 14.6, "CCSD(T)": 14.74}, "agreement": "They agree on its sign, and span 0.23 eV (2% of ωB97M-V's).", "of_which_eV": {"zero-point": -0.23, "spin–orbit": 0.0}, "dissociation_energy_of_Co(NH2)(chd)⁺_into_these_in_ωB97M-V_eV": 8.28}, {"dissociative attachment": "e⁻ + Co(NH2)(chd) → Co(chd)⁻ + NH2", "eV": {"ωB97M-V": 3.12, "PBE0-D3(BJ)": 2.91, "r²SCAN-D4": 2.97, "B2GP-PLYP-D3(BJ)": 2.87, "CCSD(T)": 3.04}, "agreement": "They agree on its sign, and span 0.25 eV (8% of ωB97M-V's).", "of_which_eV": {"zero-point": -0.23, "spin–orbit": 0.0}, "dissociation_energy_of_Co(NH2)(chd)⁻_into_these_in_ωB97M-V_eV": 3.66}, {"dissociative attachment": "e⁻ + Co(NH2)(chd) → Co(chd) + NH2⁻", "eV": {"ωB97M-V": 2.94, "PBE0-D3(BJ)": 2.88, "r²SCAN-D4": 2.95, "B2GP-PLYP-D3(BJ)": 2.88, "CCSD(T)": 2.89}, "agreement": "They agree on its sign, and span 0.07 eV (2% of ωB97M-V's).", "of_which_eV": {"zero-point": -0.18, "spin–orbit": 0.0}, "dissociation_energy_of_Co(NH2)(chd)⁻_into_these_in_ωB97M-V_eV": 3.48}, {"ion pair": "e⁻ + Co(NH2)(chd) → Co(chd)⁺ + NH2⁻ + e⁻", "eV": {"ωB97M-V": 8.47, "PBE0-D3(BJ)": 8.69, "r²SCAN-D4": 8.97, "B2GP-PLYP-D3(BJ)": 8.03, "CCSD(T)": 8.67}, "agreement": "They agree on its sign, and span 0.94 eV (11% of ωB97M-V's).", "of_which_eV": {"zero-point": -0.16, "spin–orbit": 0.0}}]}, {"parts": [{"species": "Co(NH2)", "name": "amidocobalt", "spins": {"Co(NH2)": "triplet", "Co(NH2)⁺": "quartet", "Co(NH2)⁻": "quartet"}, "in_ωB97M-V_eV": {"adiabatic ionisation energy": 7.32, "adiabatic electron affinity": 0.84}}, {"species": "chd", "name": "1,3-cyclohexadiene", "spins": {"chd": "singlet", "chd⁺": "doublet"}, "in_ωB97M-V_eV": {"adiabatic ionisation energy": 7.93}, "notes": ["No form of chd⁻ was found that holds its electron and lies less than 1 eV above chd, in ωB97X-D3(BJ) and without zero-point energy."]}], "thresholds": [{"bond dissociation energy at 0 K": "Co(NH2)(chd) → Co(NH2) + chd", "eV": {"ωB97M-V": 1.7, "PBE0-D3(BJ)": 1.92, "r²SCAN-D4": 2.27, "B2GP-PLYP-D3(BJ)": 1.79, "CCSD(T)": 2.2}, "agreement": "They agree on its sign, and span 0.57 eV (34% of ωB97M-V's).", "of_which_eV": {"zero-point": -0.06, "spin–orbit": -0.01}}, {"dissociative ionisation": "e⁻ + Co(NH2)(chd) → Co(NH2)⁺ + chd + 2 e⁻", "eV": {"ωB97M-V": 9.03, "PBE0-D3(BJ)": 9.1, "r²SCAN-D4": 9.53, "B2GP-PLYP-D3(BJ)": 8.91, "CCSD(T)": 9.46}, "agreement": "They agree on its sign, and span 0.62 eV (7% of ωB97M-V's).", "of_which_eV": {"zero-point": -0.04, "spin–orbit": 0.0}, "dissociation_energy_of_Co(NH2)(chd)⁺_into_these_in_ωB97M-V_eV": 2.58}, {"dissociative ionisation": "e⁻ + Co(NH2)(chd) → Co(NH2) + chd⁺ + 2 e⁻", "eV": {"ωB97M-V": 9.63, "PBE0-D3(BJ)": 9.72, "r²SCAN-D4": 9.99, "B2GP-PLYP-D3(BJ)": 9.8, "CCSD(T)": 10.44}, "agreement": "They agree on its sign, and span 0.81 eV (8% of ωB97M-V's).", "of_which_eV": {"zero-point": -0.09, "spin–orbit": -0.01}, "dissociation_energy_of_Co(NH2)(chd)⁺_into_these_in_ωB97M-V_eV": 3.19}, {"dissociative attachment": "e⁻ + Co(NH2)(chd) → Co(NH2)⁻ + chd", "eV": {"ωB97M-V": 0.86, "PBE0-D3(BJ)": 0.99, "r²SCAN-D4": 1.29, "B2GP-PLYP-D3(BJ)": 0.75, "CCSD(T)": 1.15}, "agreement": "They agree on its sign, and span 0.54 eV (63% of ωB97M-V's).", "of_which_eV": {"zero-point": -0.08, "spin–orbit": -0.01}, "dissociation_energy_of_Co(NH2)(chd)⁻_into_these_in_ωB97M-V_eV": 1.4}, {"ion pair": "e⁻ + Co(NH2)(chd) → Co(NH2)⁻ + chd⁺ + e⁻", "eV": {"ωB97M-V": 8.79, "PBE0-D3(BJ)": 8.79, "r²SCAN-D4": 9.01, "B2GP-PLYP-D3(BJ)": 8.76, "CCSD(T)": 9.38}, "agreement": "They agree on its sign, and span 0.62 eV (7% of ωB97M-V's).", "of_which_eV": {"zero-point": -0.11, "spin–orbit": -0.01}}]}], "notes": ["In ωB97M-V the lowest dissociative ionisation here is e⁻ + Co(NH2)(chd) → Co(NH2)⁺ + chd + 2 e⁻, at 9.03 eV. Another is lower in r²SCAN-D4, B2GP-PLYP-D3(BJ) and CCSD(T).", "In ωB97M-V the lowest dissociative attachment here is e⁻ + Co(NH2)(chd) → Co(NH2)⁻ + chd, at 0.86 eV. It's the lowest in the other methods too."]}, "structures": [{"species": "Co(NH2)(chd)", "spin": "triplet", "⟨S²⟩_in_ωB97M-V": 2.13, "spins_relaxed": ["singlet", "triplet"], "electronic_energies_of_other_low_spins_over_this_one_eV": {"singlet": {"ωB97M-V": 0.42, "PBE0-D3(BJ)": 0.41, "r²SCAN-D4": 0.03, "B2GP-PLYP-D3(BJ)": -0.81}}, "in_ωB97X-D3(BJ)": {"parts": [{"part": "Co", "count": 1, "Hirshfeld_charge_e": 0.24, "Hirshfeld_spin": 2.06}, {"part": "NH2", "count": 1, "distances_Å": {"Co–N": 1.828}, "Hirshfeld_charge_e": -0.26, "Hirshfeld_spin": 0.1}, {"part": "chd", "count": 1, "distances_Å": {"Co–C": [2.049, 2.117, 2.143, 2.25]}, "Hirshfeld_charge_e": 0.03, "Hirshfeld_spin": -0.16}], "angles_degrees": {"N–Co–chd": [153]}, "zero_point_energy_eV": 4.067, "atoms_Å": "Co 0.000 0.000 0.000; N 0.421 -1.622 -0.729; H 1.044 -2.299 -0.309; H 0.272 -1.877 -1.694; C 1.218 2.260 -1.228; C 0.086 1.755 -2.154; C -1.160 1.330 -1.396; C -1.377 1.641 -0.068; C -0.238 1.872 0.798; C 1.037 1.832 0.221; H 2.194 1.917 -1.602; H 1.248 3.365 -1.249; H 0.436 0.906 -2.764; H -0.190 2.548 -2.872; H -2.001 0.965 -1.994; H -2.368 1.502 0.375; H -0.377 1.939 1.881; H 1.910 1.912 0.875"}}, {"species": "Co(NH2)(chd)⁺", "spin": "quartet", "⟨S²⟩_in_ωB97M-V": 3.77, "spins_relaxed": ["doublet", "quartet", "sextet"], "electronic_energies_of_other_low_spins_over_this_one_eV": {"doublet": {"ωB97M-V": 0.19, "PBE0-D3(BJ)": 0.13, "r²SCAN-D4": -0.29, "B2GP-PLYP-D3(BJ)": -0.24, "note": "This is a mixture of spins (⟨S²⟩ is 0.95 in ωB97M-V), so the pure doublet's gap may differ much."}}, "starts_relaxed": {"by the learned potential": 52, "by DFT": 6}, "in_ωB97X-D3(BJ)": {"parts": [{"part": "Co", "count": 1, "Hirshfeld_charge_e": 0.45, "Hirshfeld_spin": 2.48}, {"part": "NH2", "count": 1, "distances_Å": {"Co–N": 1.784}, "Hirshfeld_charge_e": -0.03, "Hirshfeld_spin": 0.38}, {"part": "chd", "count": 1, "distances_Å": {"Co–C": [2.236, 2.312, 2.313, 2.694]}, "Hirshfeld_charge_e": 0.58, "Hirshfeld_spin": 0.14}], "angles_degrees": {"N–Co–chd": [158]}, "zero_point_energy_eV": 4.082, "atoms_Å": "Co 0.000 0.000 0.000; N -0.447 0.009 1.727; H -1.030 -0.673 2.197; H -0.129 0.691 2.407; C -1.678 -1.549 -2.107; C -0.367 -2.044 -1.488; C 0.816 -1.156 -1.829; C 0.639 0.161 -2.137; C -0.718 0.758 -2.064; C -1.808 -0.051 -1.998; H -2.536 -2.053 -1.642; H -1.718 -1.801 -3.183; H -0.148 -3.082 -1.781; H -0.477 -2.126 -0.374; H 1.822 -1.589 -1.829; H 1.489 0.794 -2.409; H -0.824 1.846 -2.103; H -2.807 0.395 -1.960"}}, {"species": "Co(NH2)(chd)⁻", "spin": "quartet", "⟨S²⟩_in_ωB97M-V": 3.77, "spins_relaxed": ["doublet", "quartet"], "electronic_energies_of_other_low_spins_over_this_one_eV": {"doublet": {"ωB97M-V": 0.01, "PBE0-D3(BJ)": 0.0, "r²SCAN-D4": -0.33, "B2GP-PLYP-D3(BJ)": -0.4, "note": "This is a mixture of spins (⟨S²⟩ is 0.91 in ωB97M-V), so the pure doublet's gap may differ much."}}, "starts_relaxed": {"by the learned potential": 48, "by DFT": 5}, "in_ωB97X-D3(BJ)": {"parts": [{"part": "Co", "count": 1, "Hirshfeld_charge_e": 0.18, "Hirshfeld_spin": 2.52}, {"part": "NH2", "count": 1, "distances_Å": {"Co–N": 1.928}, "Hirshfeld_charge_e": -0.39, "Hirshfeld_spin": 0.12}, {"part": "chd", "count": 1, "distances_Å": {"Co–C": [2.11, 2.116, 2.2, 2.2]}, "Hirshfeld_charge_e": -0.8, "Hirshfeld_spin": 0.36}], "angles_degrees": {"N–Co–chd": [154]}, "zero_point_energy_eV": 3.931, "atoms_Å": "Co 0.000 0.000 0.000; N 0.903 -1.697 -0.147; H 1.267 -2.090 -1.005; H 1.310 -2.215 0.621; C -1.981 2.106 -0.550; C -2.024 1.897 0.987; C -0.710 1.306 1.505; C 0.508 1.903 0.981; C 0.547 2.092 -0.404; C -0.637 1.662 -1.134; H -2.800 1.544 -1.038; H -2.172 3.179 -0.775; H -2.863 1.230 1.261; H -2.238 2.873 1.478; H -0.710 1.089 2.583; H 1.410 2.031 1.593; H 1.479 2.373 -0.910; H -0.576 1.742 -2.230"}}], "notes_on_the_results": {"doubts": ["ωB97M-V is 0.81 eV from CCSD(T) for e⁻ + Co(NH2)(chd) → Co(NH2) + chd⁺ + 2 e⁻ (and over 0.35 eV for 3 more thresholds), so the main value is unsure.", "The methods disagree on the spin of Co(NH2)(chd): the singlet is lower in B2GP-PLYP-D3(BJ), by up to 0.81 eV. The relaxed Co(NH2)(chd) is taken as the triplet in every method.", "In the reference determinant of CCSD(T), Co(NH2)(chd) is a mixture of spins (⟨S²⟩ is 2.44, against 2.00 for a pure triplet), which makes CCSD(T) and B2GP-PLYP-D3(BJ) less sure.", "The methods disagree on the spin of Co(NH2)(chd)⁺: the doublet is lower in r²SCAN-D4 and B2GP-PLYP-D3(BJ), by up to 0.29 eV. The relaxed Co(NH2)(chd)⁺ is taken as the quartet in every method.", "The methods disagree on the spin of Co(NH2)(chd)⁻: the doublet is lower in r²SCAN-D4 and B2GP-PLYP-D3(BJ), by up to 0.40 eV. The relaxed Co(NH2)(chd)⁻ is taken as the quartet in every method.", "The methods disagree on the spin of Co(chd): the doublet is lower in B2GP-PLYP-D3(BJ), by up to 0.10 eV. The relaxed Co(chd) is taken as the quartet in every method.", "In the reference determinant of B2GP-PLYP-D3(BJ), Co(chd) is a mixture of spins (⟨S²⟩ is 4.14, against 3.75 for a pure quartet), which makes B2GP-PLYP-D3(BJ) less sure.", "The methods disagree on the spin of Co(chd)⁻: the triplet is lower in ωB97M-V, by up to 0.06 eV. The relaxed Co(chd)⁻ is taken as the quintet in every method.", "In ωB97M-V, Co(NH2) is a mixture of spins (⟨S²⟩ is 2.20, against 2.00 for a pure triplet), and no energy is corrected for that.", "In ωB97M-V, Co(NH2)(chd)⁺ at the neutral's structure is a mixture of spins (⟨S²⟩ is 1.40, against 0.75 for a pure doublet), and no energy is corrected for that.", "In ωB97M-V, Co(NH2)(chd)⁻ at the neutral's structure is a mixture of spins (⟨S²⟩ is 1.12, against 0.75 for a pure doublet), and no energy is corrected for that.", "In ωB97M-V, Co(NH2)(chd) at the anion's structure is a mixture of spins (⟨S²⟩ is 2.46, against 2.00 for a pure triplet), and no energy is corrected for that.", "In r²SCAN-D4 and B2GP-PLYP-D3(BJ) the vertical affinity is above the adiabatic one, by up to 0.25 eV in electronic energy, which a method's own lowest structures and states couldn't give. These are single points on ωB97X-D3(BJ)'s, so at least one of the two values is poor there."]}, "run_times": ["ωB97X-D3(BJ) relaxations of a neutral species, with its vibrations, and its single points in four functionals and with spin–orbit coupling, and its ions at that structure, its Hartree–Fock orbitals and its dipole in small fields, in PySCF, 2 runs (15 to 18 atoms): 1,432 to 3,282 s each on 8 vCPUs (AMD EPYC, Intel Xeon).", "CCSD(T) in a quadruple-zeta basis, in PySCF, 12 runs (15 to 18 atoms): 3,131 to 16,123 s each on 32 vCPUs (AMD EPYC, Intel Xeon).", "search over the ions' shapes, conformers and spins, with the learned potential OrbMol-v2, 5 runs (3 to 18 atoms): 15 to 154 s each on 4 vCPUs (AMD EPYC).", "ωB97X-D3(BJ) relaxations of a cation, with its vibrations, and its single points in four functionals and with spin–orbit coupling, in PySCF, 2 runs (15 to 18 atoms): 1,027 to 2,420 s each on 8 vCPUs (AMD EPYC, Intel Xeon).", "ωB97X-D3(BJ) relaxations of an anion, with its vibrations, and its single points in four functionals and with spin–orbit coupling, in PySCF, 2 runs (15 to 18 atoms): 1,901 to 2,728 s each on 8 vCPUs (AMD EPYC, Intel Xeon).", "ωB97X-D3(BJ) relaxations of a neutral species, with its vibrations, and its single points in four functionals and with spin–orbit coupling, and its ions at that structure, its Hartree–Fock orbitals and its dipole in small fields, in PySCF, 3 runs (3 to 14 atoms): 36 to 561 s each on 4 vCPUs (AMD EPYC).", "CCSD(T) in a quadruple-zeta basis, in PySCF, 3 runs (3 atoms): 9 to 10 s each on 4 vCPUs (AMD EPYC).", "ωB97X-D3(BJ) relaxations of a cation, with its vibrations, and its single points in four functionals and with spin–orbit coupling, in PySCF, 3 runs (3 to 14 atoms): 22 to 268 s each on 4 vCPUs (AMD EPYC).", "ωB97X-D3(BJ) relaxations of an anion, with its vibrations, and its single points in four functionals and with spin–orbit coupling, in PySCF, 2 runs (3 to 4 atoms): 26 to 460 s each on 4 vCPUs (AMD EPYC).", "search over shapes, conformers and spins, with the learned potential OrbMol-v2 (4 atoms): 19 s on 4 vCPUs (AMD EPYC).", "CCSD(T) in a quadruple-zeta basis, in PySCF, 6 runs (4 to 14 atoms): 66 to 744 s each on 8 vCPUs (AMD EPYC, Intel Xeon).", "ωB97X-D3(BJ) relaxations of an anion, in PySCF (14 atoms): 157 s on 4 vCPUs (AMD EPYC)."]}